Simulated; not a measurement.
{"formula": "C6H18B3Cl6N3Si3", "space_group": "R3c", "property": "band gap", "method": {"name": "HSE06, without phonons or spin–orbit coupling, but for the values that name the coupling", "program": "dft", "known_error": "In our tests on crystals of molecules or rare-gas atoms, HSE06's gap was 2 to 4.6 eV narrower than our G₀W₀'s and 3.8 narrower than one measured band gap, though 0.3 above one edge of absorption."}, "notes": ["Coordinates of k are in the reciprocal axes of the conventional cell."], "values": {"band_gap_eV": 6.72, "gap_type": "indirect", "valence_top_at": "zone-boundary point k = (0.5, 0.5, 0)", "conduction_bottom_at": "Γ", "least_direct_gap_eV": 6.75, "least_direct_gap_at": "zone-boundary point k = (0.5, 0.5, 0)", "band_gap_with_spin_orbit_eV": 6.72}, "structure": {"cell": {"a": 16.765, "c": 12.107}, "sites": [["N", "18b", 0.005, 0.0862, 0], ["H", "18b", 0.0085, 0.1481, -0.0023], ["H", "18b", 0.0494, 0.234, 0.5294], ["H", "18b", 0.0604, 0.5415, 0.9653], ["H", "18b", 0.0782, 0.2511, 0.179], ["H", "18b", 0.0792, 0.1591, 0.7488], ["H", "18b", 0.1659, 0.4272, 0.2011], ["Si", "18b", 0.1263, 0.4442, 0.0142], ["B", "18b", 0.0893, 0.0052, 0.4993], ["C", "18b", 0.0821, 0.2249, 0.2601], ["C", "18b", 0.1582, 0.4807, 0.1588], ["Cl", "18b", 0.0201, 0.3636, 0.6741], ["Cl", "18b", 0.1981, 0.4281, 0.4436]], "relaxed_in": "r²SCAN+rVV10", "starting_structure": "a measured one from the Crystallography Open Database"}, "ground_state": {"method": "r²SCAN+rVV10", "program": "dft", "energy_above_hull_meV_per_atom": 49, "band_gap_eV": 5.79, "magnetic_order": "none"}, "notes_on_the_results": {"notes": ["Spin–orbit coupling doesn't change the gap in r²SCAN on this structure, and so is taken not to change HSE06's.", "In r²SCAN the coupling makes the gap direct.", "The remaining notes are on the crystal's structure and ground state.", "Its volume ends 8% smaller than in the measured structure from which it began. The calculation leaves out thermal and zero-point expansion."]}, "run_times": {"this_property": ["HSE06 single point (78 atoms, 2×2×2 k-mesh): 33 s on 32 vCPUs (Intel Xeon).", "r²SCAN single point, 2 runs (78 atoms): 19 s (3×3×3 k-mesh) and 21 s (54 k-points) on 16 vCPUs (Intel Xeon).", "r²SCAN single point with band energies, 2 runs (78 atoms, 3×3×3 k-mesh): 13 s (bands at 14 k-points) and 39 s (bands at 9 k-points) on 16 vCPUs.", "r²SCAN+SOC single point with band energies (78 atoms, 3×3×3 k-mesh, with a search for the band edges over many further k-points): 1.7 min on 16 vCPUs (AMD EPYC).", "Together these used 69 vCPU-minutes.", "Of these, the runs added for a study of the band edges with spin–orbit coupling (methods run: r²SCAN, r²SCAN+SOC) used 51 vCPU-minutes.", "A calculation may also rest on runs that weren't added for it."]}}